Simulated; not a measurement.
{"formula": "Sr4MnTi3O12", "space_group": "Im-3m", "property": "magnetic ordering temperature, exchange couplings and magnons", "method": {"name": "r²SCAN+U (U = 1.7 eV on Mn and 1.4 eV on Ti) fit to collinear orders' energies, with a classical Monte Carlo", "program": "The DFT code and UppASD 6.0.2", "known_error": "On oxides and fluorides with a U it was mostly too low, and came within a quarter of the measured ordering temperature for 7 of 9 in our first test but only 1 of 11 in a second, where it gave 0.1 to 2 times the measured one, and it was far too high for a ferromagnetic iodide."}, "notes": ["These values belong to the calculated collinear order, which may well not be the real one, and another order would have others.", "The couplings are from the energies of collinear orders, with the relaxed crystal held. 4 runs were made, in cells of up to 40 atoms. The k-meshes have 27 to 32 points.", "They are fitted to E = −Σ J e·e over pairs of unit vectors, so a positive J favours parallel spins. There are 2 couplings, out to 7.8 Å, which take in those of longer bonds. They have as many terms as there are energies, so nothing tests the fit.", "The model leaves out anisotropy, which can hold a collinear order against a small gain.", "The Curie–Weiss temperature is much rougher than an ordering temperature, and can have the wrong sign where couplings compete.", "A coupling's neighbours are the number of such pairs that an atom of its first site has, on average.", "With the same couplings, quantum spins S would have mean-field and Curie–Weiss temperatures (S + 1)/S times as large as these classical ones.", "With a U the couplings and magnons may still be too strong. Classical spins order too low, which can hide that in the temperature.", "The remaining notes are on the crystal's structure and ground state.", "In our tests on oxides, the gap in r²SCAN with a U missed measured ones by 0.5 eV on average, and was about as often too wide as too narrow.", "r²SCAN+U can choose the wrong magnetic order, or give one to a crystal that really has none."], "caution": "Some of these results are doubtful; see the notes after them.", "structure": {"cell": {"a": 7.763}, "sites": [["Sr", "8c", 0.25, 0.25, 0.25], ["Mn", "2a", 0, 0, 0], ["Ti", "6b", 0, 0.5, 0.5], ["O", "12d", 0.25, 0, 0.5], ["O", "12e", 0.2462, 0, 0]], "relaxed_in": "r²SCAN+U (U = 1.7 eV on Mn and 1.4 eV on Ti)", "starting_structure": "a calculated one from the Alexandria database"}, "values": {"neel_temperature_K": null, "mean_field_temperature_K": null, "curie_weiss_temperature_K": -18, "model_keeps_the_order": false, "magnon_bandwidth_meV": null, "mean_spins_with_what_they_induce_μB": {"Mn": 3.0}, "chief_couplings": [{"pair": "Mn–Mn", "distance_Å": 6.72, "neighbours": 8, "spins": "half opposed", "J_meV": -0.01}, {"pair": "Mn–Mn", "distance_Å": 7.76, "neighbours": 6, "spins": "67% opposed", "J_meV": -0.74}]}, "ground_state": {"method": "r²SCAN+U", "program": "dft", "energy_above_hull_meV_per_atom": 3, "magnetic_order": "antiferromagnetic"}, "notes_on_the_results": {"notes": ["All of one atom's couplings add up to: Mn +1.49 meV. In such a sum each counts as positive where it favours this order. In the model, parallel spins lie 3.0 meV per spin above this order, with the structure held.", "Cooled in UppASD, the model ends in a spiral or canted state, 1.5 meV per spin below this order. That gain is 66.7% of the cooled state's energy. In that state the Mn–Mn pairs at 6.72 Å that are opposed in this order have a mean cosine of 0.00, and the Mn–Mn pairs at 7.76 Å that are parallel in this order have a mean cosine of −1.00.", "In a classical Monte Carlo (UppASD) the cooled state orders at 12 K, against 17 K in mean field. Since that state isn't the collinear order that was calculated, neither of its temperatures is given as a value."]}, "run_times": {"this_property": ["r²SCAN+U single point, 2 runs (40 atoms, 32 k-points, spin-polarised): 15 to 22 s each on 16 vCPUs (AMD EPYC).", "r²SCAN+U single point, 2 runs (40 atoms, 3×3×3 k-mesh, spin-polarised): 11 to 14 s each on 4 vCPUs (AMD EPYC).", "UppASD, classical Heisenberg Monte Carlo temperature scan with the model's ground state (2 spins and 14 couplings per cell, supercells of some thousands of spins): 36 s on 16 vCPUs (AMD EPYC).", "Together these used 21 vCPU-minutes."]}}